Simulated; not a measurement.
{"series": "CH3N(CH2)NH2* → CH3NCH2* + NH2*, on the clean faces of conductors", "what_changes": "the face", "about": "These values are gathered from the members' own records, and the series may have further members that aren't given here. A pair of members is compared in the methods that have both. The methods disagree on it if two put it in opposite orders, each by more than any stated margin, and it's otherwise too close to tell if one is within that margin. Signs are counted likewise. A percentage is null where the mean size is within the margin. Agreement between methods doesn't show that they're right.", "quantities": [{"quantity": "the reaction's energy, in eV", "methods_and_checks": ["Plane-wave PAW DFT. rev-vdW-DF2 made the structures and vibrations, from starts that learned potentials proposed, and r²SCAN+rVV10, optB88-vdW and RPBE are single points on those structures. optB88-vdW is close kin to rev-vdW-DF2, so their agreement shows little, and RPBE has no dispersion, so it binds large fragments too weakly. A star marks what is adsorbed. Each fragment is alone in its cell on a clean face, where a film that grows is crowded and rough. Energies are electronic, with no zero-point energy unless they say so. Against 9 binding energies of H, O and small molecules on Ru, Rh and Ir, derived from measurements, the mean absolute error was 0.33 eV (29% of the mean size) in rev-vdW-DF2, 0.49 (43%) in r²SCAN+rVV10, 0.33 (29%) in optB88-vdW and 0.29 (25%) in RPBE. In rev-vdW-DF2, all of them were too strong. RPBE's error is mostly that of NH₃ and two alkanes, which it binds too weakly or not at all. In rev-vdW-DF2, 7 differences between them of over 0.2 eV (0.61 on average) were 25% off, and 100% had the right sign. So rev-vdW-DF2 missed our pass mark (0.2 eV and 25%, with differences under 50% off and 85% right in sign). Trends between faces are barely tested. No measured case had a halogen, a precursor or a large ligand, or was on Mo or a compound."], "members": [{"member": "Mo(110)", "rev-vdW-DF2": -2.33, "r²SCAN+rVV10": -2.44, "optB88-vdW": -2.37, "RPBE": -2.34}, {"member": "β-Mo₂N(001)", "rev-vdW-DF2": -1.97, "r²SCAN+rVV10": -2.03, "optB88-vdW": -1.94, "RPBE": -1.83}], "agreement": {"margin": 0.05, "all methods but RPBE": {"on_each_member's_sign": {"agree": 2, "disagree": 0}, "on_each_pair's_order": {"agree": 1, "disagree": 0}}, "all methods": {"on_each_member's_sign": {"agree": 2, "disagree": 0}, "on_each_pair's_order": {"agree": 1, "disagree": 0}}, "r²SCAN+rVV10 against rev-vdW-DF2": {"on_each_member's_sign": {"agree": 2, "disagree": 0}, "on_each_pair's_order": {"agree": 1, "disagree": 0}, "mean_difference": -0.085, "mean_absolute_difference_as_percent_of_the_mean_size": 4.0, "mean_absolute_difference_in_changes_between_members_as_percent_of_their_mean_size": 13.9}, "optB88-vdW against rev-vdW-DF2": {"on_each_member's_sign": {"agree": 2, "disagree": 0}, "on_each_pair's_order": {"agree": 1, "disagree": 0}, "mean_difference": -0.005, "mean_absolute_difference_as_percent_of_the_mean_size": 1.6, "mean_absolute_difference_in_changes_between_members_as_percent_of_their_mean_size": 19.4}, "RPBE against rev-vdW-DF2": {"on_each_member's_sign": {"agree": 2, "disagree": 0}, "on_each_pair's_order": {"agree": 1, "disagree": 0}, "mean_difference": 0.065, "mean_absolute_difference_as_percent_of_the_mean_size": 3.5, "mean_absolute_difference_in_changes_between_members_as_percent_of_their_mean_size": 41.7}}}, {"quantity": "the barrier, as the rise from the reactants to the highest of them, the top and the products, in eV", "methods_and_checks": ["Plane-wave PAW DFT. rev-vdW-DF2 made the structures and vibrations, from starts that learned potentials proposed, and r²SCAN+rVV10, optB88-vdW and RPBE are single points on those structures. optB88-vdW is close kin to rev-vdW-DF2, so their agreement shows little, and RPBE has no dispersion, so it binds large fragments too weakly. A star marks what is adsorbed. Each fragment is alone in its cell on a clean face, where a film that grows is crowded and rough. Energies are electronic, with no zero-point energy unless they say so. Against 15 barriers of small molecules on Ru, Rh, Ir and NiAl, derived from measurements (three are those of functionals that match molecular beams, one of them RPBE), the mean absolute error was 0.41 eV (46% of the mean size) in rev-vdW-DF2, 0.50 (55%) in r²SCAN+rVV10, 0.35 (39%) in optB88-vdW and 0.16 (18%) in RPBE. On average rev-vdW-DF2 put the 7 from the gas 0.56 eV (77%) too low, the 5 splittings on the surface 0.29 eV (31%) too low and the 3 recombinations 0.28 eV (22%) too high. In rev-vdW-DF2, 29 differences between them of over 0.2 eV (0.87 on average) were 58% off, and 86% had the right sign. So rev-vdW-DF2 missed our pass mark (0.2 eV and 25%, with differences under 50% off and 85% right in sign). RPBE met it. Trends between faces are barely tested. No measured case had a halogen, a precursor or a large ligand, or was on Mo or a silicide."], "members": [{"member": "Mo(110)", "rev-vdW-DF2": 0.35, "r²SCAN+rVV10": 0.46, "optB88-vdW": 0.31, "RPBE": 0.33}, {"member": "β-Mo₂N(001)", "rev-vdW-DF2": 0.3, "r²SCAN+rVV10": 0.38, "optB88-vdW": 0.27, "RPBE": 0.29}], "agreement": {"margin": 0.05, "all methods but RPBE": {"on_each_member's_sign": {"agree": 2, "disagree": 0}, "on_each_pair's_order": {"agree": 0, "disagree": 0, "too_close_to_tell": 1}}, "all methods": {"on_each_member's_sign": {"agree": 2, "disagree": 0}, "on_each_pair's_order": {"agree": 0, "disagree": 0, "too_close_to_tell": 1}}, "r²SCAN+rVV10 against rev-vdW-DF2": {"on_each_member's_sign": {"agree": 2, "disagree": 0}, "on_each_pair's_order": {"agree": 0, "disagree": 0, "too_close_to_tell": 1}, "mean_difference": 0.095, "mean_absolute_difference_as_percent_of_the_mean_size": 29.2, "mean_absolute_difference_in_changes_between_members_as_percent_of_their_mean_size": null}, "optB88-vdW against rev-vdW-DF2": {"on_each_member's_sign": {"agree": 2, "disagree": 0}, "on_each_pair's_order": {"agree": 0, "disagree": 0, "too_close_to_tell": 1}, "mean_difference": -0.035, "mean_absolute_difference_as_percent_of_the_mean_size": 10.8, "mean_absolute_difference_in_changes_between_members_as_percent_of_their_mean_size": null}, "RPBE against rev-vdW-DF2": {"on_each_member's_sign": {"agree": 2, "disagree": 0}, "on_each_pair's_order": {"agree": 0, "disagree": 0, "too_close_to_tell": 1}, "mean_difference": -0.015, "mean_absolute_difference_as_percent_of_the_mean_size": 4.6, "mean_absolute_difference_in_changes_between_members_as_percent_of_their_mean_size": null}}}]}